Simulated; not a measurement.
{"property": "XPS core-level shifts at a defect", "host": "orthorhombic Si₂N₂O", "formula": "Si2N2O", "space_group": "Cmc2_1", "defect": "a vacancy of Si", "symbol": "v_Si(0)", "charge": 0, "series": ["Core-level shifts of the host's atoms around native defects in orthorhombic Si₂N₂O"], "method": "Every value is calculated by DFT, and not measured, in the plane-wave PAW program VASP 6.6.1. The cell has 160 sites, on a lattice from r²SCAN in our DFT code, with one mean-value k-point, a cutoff of 410 eV and the PAW files N, O and Si_GW. The start is the lowest state of this charge in an earlier search of many sites, shapes and spins, in r²SCAN and HSE06. Its relaxation is in the meta-GGA r²SCAN, as a closed shell. That state's bonds, charges and core levels are used to choose at most three atoms, within 5.5 Å of the defect. On that structure, r²SCAN, the screened hybrid HSE06 and the GGA PBEsol give each one's binding energy as the difference of two total energies (ΔSCF), without and with a whole core hole. Its electron leaves the cell, the valence electrons relax, and the atoms and the other core electrons are held. The hole has no spin, and there is no spin–orbit coupling. Such an energy holds a constant of the PAW file, so only its shift is given, from a reference in the same supercell. Our own code aligns each cell with the perfect one by its far atoms' core levels, and takes out the potential of a charged defect's images, as Kumagai and Oba's point charges (Phys. Rev. B 89, 195205) in the crystal's calculated static permittivity. Bader charges are from critic2, with the smooth valence density summed in the whole density's basins, so they can differ from all-electron ones. The warm-ups start from neutral atoms' density, which in a charged cell draws a harmless warning from VASP's mixer (BRMIX).", "definitions": "A positive shift is to a higher binding energy. It's that between two peaks of one sample, with one Fermi level, in the limit of few defects. A defect that moves the Fermi level also moves all the peaks together, which isn't counted. A charged defect's own potential is counted, with no screening by free carriers or by a nearby defect of the other sign. The initial-state part is from the Kohn–Sham core level in the ground state, and the screening part is the rest, which is negative where the electrons screen the hole better than at the reference. The final state is the one that an SCF with a closed shell reached, and there are no satellites, widths or intensities. Few atoms lie beside a dilute defect, so a shift doesn't show that its peak could be seen. A small v is a vacancy.", "lab_check": "This method missed its lab check, whose mark was a mean miss of 25%. On 36 shifts of a host's atom with one or two known bonds changed, r²SCAN's mean miss was 0.63 eV, or 56% of the measured shifts' mean size (59% in HSE06 and 52% in PBEsol). Of the 34 that were measured at 0.3 eV or more, it gave 33 the right sign and 1 almost no shift, but it gave the smaller shift of Si–H in silicon the wrong sign. All are lines of O, C, Si, Ge or As, so no metal's line was checked, and none was measured at a lone defect in a bulk crystal. They are of the same bond at a surface, at an interface or in a film, where its strain, screening and charge differ. Our shift was too large in 13 of the 14 where our defect was charged (mostly O–H), and too small in 15 of the 22 where it was neutral. On 6 shifts between two forms of a guest, mostly in heavily doped or implanted samples, r²SCAN's mean miss was 2.55 eV (89%), with every sign right. Most of that miss is from two shifts in SiO₂ between forms of opposite charge, which it made about 2.5 times too large.", "known_error": "In our tests in r²SCAN, a cell about twice as large moved 35 shifts at 16 charged defects by a mean 0.02 eV (1.5% of their mean size) and at most 0.08, and 12 shifts at 6 neutral ones by a mean 0.04 eV (6%) and at most 0.15, at a deep defect in silicon. A cutoff of 600 eV with harder PAW files for the light elements moved 20 shifts by a mean 0.01 eV (0.7%). Like atoms' core levels in the perfect cells differ by up to 0.04 eV, and mostly by under 0.01, so a shift of under 0.1 eV means little. Searching 61 defects again, with three times the random moves, found a lower state at 7 of their 183 stable charges (4%).", "notes": ["Any electrons in the empty site are counted in its neighbours' Bader charges, and can be shared out unevenly among like atoms, so only their sum is reliable.", "In our tests on a few gas molecules, the frozen core of this PAW file for Si made Si 2p shifts about 10% larger than all-electron ΔSCF's in PySCF with bonds to F or Cl, and about 20% with bonds to O."], "lines": [{"line": "N 1s", "atom": "N1", "which": "part of the defect itself, on no site of N's own or sharing one", "neighbours_in_r²SCAN": "2 N at 1.30 to 1.33 Å", "Bader_charge_in_r²SCAN_e": 0.02, "against": "the line of N in the perfect crystal", "note": "With the hole the lowest empty level lies only 0.04 eV in r²SCAN above the highest filled one, at this k-point. So some charge may have fallen towards that hole, or another final state may lie close by, and this shift is less sure.", "shift_eV": {"r²SCAN": 3.83}, "no_value": {"HSE06": "With the core hole, the electrons didn't pass our tests of convergence.", "PBEsol": "With the core hole, the electrons didn't pass our tests of convergence."}, "parts_in_r²SCAN_eV": {"initial_state": 4.76, "screening": -0.93}, "alignment_and_images_included_in_r²SCAN_eV": -0.11, "reference_sites_in_r²SCAN": [{"neighbours": "3 Si at 1.72 to 1.73 Å", "Bader_charge_e": -2.31}]}, {"line": "Si 2p", "atom": "Si4", "which": "the Si whose bonds the defect changes most, or one of several such, which is on or near a site of its own, 1.5 Å from the nearest part of the defect", "neighbours_in_r²SCAN": "1 O at 1.65 Å, 2 N at 1.74 to 1.78 Å and 1 Si at 2.49 Å", "Bader_charge_in_r²SCAN_e": 2.34, "against": "the line of Si in the perfect crystal", "shift_eV": {"r²SCAN": -0.42, "HSE06": -0.35, "PBEsol": -0.36}, "agreement_between_methods": "The three methods agree on the sign. They span 0.07 eV, or 19% of their mean size.", "parts_in_r²SCAN_eV": {"initial_state": 0.02, "screening": -0.44}, "alignment_and_images_included_in_r²SCAN_eV": -0.11, "reference_sites_in_r²SCAN": [{"neighbours": "1 O at 1.63 Å and 3 N at 1.72 to 1.73 Å", "Bader_charge_e": 3.13}]}, {"line": "O 1s", "atom": "O7", "which": "the O whose bonds the defect changes most, or one of several such, which is on or near a site of its own, 2.5 Å from the nearest part of the defect", "neighbours_in_r²SCAN": "1 Si at 1.56 Å", "Bader_charge_in_r²SCAN_e": -1.52, "against": "the line of O in the perfect crystal", "shift_eV": {"r²SCAN": -3.76, "HSE06": -3.82, "PBEsol": -3.62}, "agreement_between_methods": "The three methods agree on the sign. They span 0.20 eV, or 5% of their mean size.", "parts_in_r²SCAN_eV": {"initial_state": -3.03, "screening": -0.73}, "alignment_and_images_included_in_r²SCAN_eV": -0.11, "reference_sites_in_r²SCAN": [{"neighbours": "2 Si at 1.63 Å", "Bader_charge_e": -1.64}]}], "structure_in_r²SCAN": {"shape": "One N lies 0.94 Å from a 4-fold site of Si, with 2 N at 1.30 to 1.33 Å. A 3-fold site of N is empty, 1.96 Å from the N. Of the host's other atoms, these have drawn together: Si–Si from 3.04 to 2.49 Å.", "largest_force_eV_per_Å": 0.02, "triplet_above_the_closed_shell_at_this_structure_and_k_point_eV": 1.93, "nearest_and_most_shifted_atoms": {"columns": "atom, x, y and z (Å from the defect's middle), Bader charge (e), and initial-state shift (eV; N 1s, O 1s and Si 2p) from its own site in the perfect crystal, or for one of the defect's own atoms from its reference", "rows": ["N1 -0.273 0.028 0.942 +0.02 +4.76", "N2 -0.374 1.147 1.598 -1.18 +2.72", "N3 -0.075 -1.130 1.564 -1.25 +2.56", "Si4 -0.552 0.956 -1.745 +2.34 +0.02", "Si5 0.527 -1.283 -1.754 +2.38 -0.05", "O6 2.096 -1.598 -1.431 -1.64 -0.17", "O7 2.178 0.519 1.040 -1.52 -3.03", "N8 -0.147 2.484 -0.937 -2.28 +0.34", "O9 -2.167 0.788 -1.437 -1.64 +0.07", "Si10 -0.733 -2.567 0.684 +3.11 +0.51", "N11 -0.331 -2.612 -0.971 -2.29 +0.43", "Si12 -0.691 1.190 3.340 +3.12 +0.39", "Si13 -0.593 2.727 0.691 +3.11 +0.63", "Si14 0.598 -1.441 3.206 +3.12 +0.47", "N15 0.305 -1.397 -3.471 -2.31 -0.28", "N16 -0.307 1.314 -3.430 -2.30 -0.18", "Si17 3.671 0.174 0.749 +3.09 -1.53", "N18 4.176 -0.013 -0.930 -2.31 -0.59", "N19 4.162 -1.377 1.476 -2.31 -0.57"]}, "primitive_cell_Å": ["0.0000 0.0000 4.8559", "4.4423 2.7505 0.0000", "-4.4423 2.7505 0.0000"], "supercell_matrix": [[-2, 2, 1], [-2, -2, -1], [0, -2, 1]], "nearest_image_Å": 13.5}, "run_times": ["r²SCAN relaxation in VASP, with core levels and a triplet's single point (159 atoms): 1,287 s on 16 vCPUs (AMD EPYC).", "r²SCAN relaxation of the perfect cell in VASP, with core levels (160 atoms): 292 s on 16 vCPUs (AMD EPYC).", "r²SCAN single point in VASP, and its Bader charges in critic2, 2 runs (159 to 160 atoms): 173 to 393 s each on 16 vCPUs (AMD EPYC).", "r²SCAN single points without a core hole and with each, in VASP, from a semilocal warm-up, 4 runs (159 to 160 atoms): 330 to 1,353 s each on 16 vCPUs (AMD EPYC).", "HSE06 single point without a core hole, in VASP, from a semilocal warm-up, 2 runs (159 to 160 atoms): 838 to 1,008 s each on 16 vCPUs (AMD EPYC).", "HSE06 single point with a core hole, in VASP, from a semilocal warm-up, 6 runs (159 to 160 atoms): 564 to 5,273 s each on 16 vCPUs (AMD EPYC, Intel Xeon).", "PBEsol single points without a core hole and with each, in VASP, from a semilocal warm-up, 4 runs (159 to 160 atoms): 149 to 886 s each on 16 vCPUs (AMD EPYC).", "PBEsol single point without a core hole, in VASP, from a semilocal warm-up (160 atoms): 70 s on 16 vCPUs (AMD EPYC)."]}